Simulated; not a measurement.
{"formula": "SrMg2Al2N4", "space_group": "Cm", "property": "piezoelectric response", "method": {"name": "r²SCAN, from the Berry phases and stresses of strained cells, the Born charges and the vibrations at Γ, at 0 K", "program": "dft", "known_error": "In our tests of r²SCAN on three crystals like wurtzite, d₃₃ was 2 to 20% from the measured one, and a soft crystal's coefficients, or those whose electrons' and atoms' parts largely cancel, can be much further off."}, "notes": ["The coefficients are the independent ones of one domain, in Voigt's notation, with x along a and y in the plane of a and b. e is for a held strain, and d for a free crystal. Both change sign in the inverted crystal.", "The remaining notes are on the crystal's structure and ground state.", "The gap in r²SCAN is typically 20 to 30% too narrow, by our tests."], "caution": "The crystal's structure or ground state is in some doubt; see the notes after the results.", "structure": {"cell": {"a": 11.489, "b": 3.316, "c": 8.168, "beta": 134.59}, "sites": [["Sr", "2a", 0, 0, 0], ["Mg", "2a", 0.1788, 0, 0.5511], ["Mg", "2a", 0.6438, 0, 0.8252], ["Al", "2a", 0.3765, 0, 0.1855], ["Al", "2a", 0.8151, 0, 0.4577], ["N", "2a", 0.2653, 0, 0.871], ["N", "2a", 0.4005, 0, 0.6285], ["N", "2a", 0.5988, 0, 0.347], ["N", "2a", 0.7996, 0, 0.2108]], "relaxed_in": "r²SCAN", "starting_structure": "a calculated one, made by putting other elements into a structure from the Materials Project or the Crystallography Open Database and relaxing it with the learned potential PET-OMat"}, "values": {"largest_longitudinal_e_C_per_m2": 0.62, "largest_longitudinal_d_pC_per_N": 4.0, "largest_shear_d_pC_per_N": 8.6, "size_of_hydrostatic_d_pC_per_N": 1.0, "largest_longitudinal_g_mV_m_per_N": 29.5, "largest_thickness_coupling_k2_percent": 1.1, "largest_shear_thickness_coupling_k2_percent": 3.7, "largest_clamped_film_e31f_C_per_m2": 0.76, "largest_harvesting_figure_GPa": 4.3, "e_C_per_m2": {"e11": -0.36, "e12": -0.11, "e13": 0.07, "e15": -0.24, "e24": 0.1, "e26": -0.11, "e31": -0.54, "e32": -0.04, "e33": 0.54, "e35": -0.17}, "d_pC_per_N": {"d11": -2.0, "d12": -0.2, "d13": 1.2, "d15": -2.1, "d24": 1.2, "d26": -1.2, "d31": -3.9, "d32": -0.2, "d33": 4.0, "d35": -1.5}, "elastic_constants_GPa": {"C11": 232, "C12": 76.1, "C13": 96.2, "C22": 280, "C23": 78.2, "C33": 234, "C44": 87.1, "C55": 113, "C66": 91.6, "C15": 1.0, "C25": -1.8, "C35": 0.2, "C46": -0.6}}, "ground_state": {"method": "r²SCAN", "program": "dft", "energy_above_hull_meV_per_atom": 14, "magnetic_order": "none"}, "notes_on_the_results": {"notes": ["The longitudinal e is largest in size along (x, y, z) = (0.91, 0.00, 0.41), at −0.62 C/m². Of that, +0.08 comes from the electrons with the atoms held, and −0.70 from the atoms' shifts, to which the vibration at 134 cm⁻¹ (47% Sr, 28% N, 13% Al and 12% Mg, by kinetic energy) gives −0.61.", "A plate's most nearly longitudinal thickness vibration has a coupling k² of up to 1.1%, with the plate's normal along (x, y, z) = (0.94, 0.00, 0.33). Along it, the static permittivity with the cell held is 14.1, and the stiffness against stretching is 250 GPa. A shear thickness vibration's k² is up to 3.7%, with the normal along (x, y, z) = (0.56, 0.00, 0.83). Its motion is along (x, y, z) = (0.78, 0.00, −0.63), with an e of 0.62 C/m² in size and a stiffness at zero field of 73.3 GPa. The static permittivity along that normal is 15.1.", "In a film that its substrate holds in the plane, the transverse coefficient e₃₁,f, which is the charge on its faces for a stretch in the plane, is up to 0.76 C/m² in size, with the film's normal along (x, y, z) = (0.03, 0.00, 1.00). With that normal, e₃₁,f is −0.76 C/m² for a stretch along (x, y, z) = (1.00, 0.00, −0.03), against −0.23 for one across that. Of the −0.76, +0.05 comes from the electrons with the atoms held, and −0.81 from the atoms' shifts, to which the vibration at 134 cm⁻¹ (47% Sr, 28% N, 13% Al and 12% Mg, by kinetic energy) gives −0.78. The harvesting figure e₃₁,f²/ε is up to 4.3 GPa, with the normal along (x, y, z) = (0.01, 0.00, 1.00), where the film's relative permittivity is 15.1.", "In size, the largest longitudinal d is 4.0 pC/N, along (x, y, z) = (−0.01, 0.00, 1.00). The largest voltage coefficient g of a plate with electrodes on its faces, which is d over the free crystal's permittivity, both along its normal, is 29.5 mV m/N, along (x, y, z) = (−0.03, 0.00, 1.00). The largest shear coefficient of any cut is 8.6 pC/N in size, with the field along (x, y, z) = (0.57, 0.00, 0.82), and the shear in a plane that contains the field. The hydrostatic coefficient, which is the polarisation that an equal pressure on all sides gives, is 1.0 pC/N in size.", "The remaining notes are on the crystal's structure and ground state.", "The crystal lies 14 meV per atom above another structure of this formula, one from our own calculations in space group P4/m."]}, "run_times": {"this_property": ["r²SCAN DFPT Γ-point phonons, permittivity and Born charges with their ground state (9 atoms, 81 k-points, further k-points of its own for the field's response): 11 s on 16 vCPUs (AMD EPYC).", "r²SCAN single point with Berry-phase polarisation, 5 runs (9 atoms, 8×8×8 k-mesh): 17 to 39 s each on 4 vCPUs, summing to 2.8 min.", "r²SCAN single point with Berry-phase polarisation, 4 runs (9 atoms, 8×8×8 k-mesh): 15 to 29 s each on 16 vCPUs (Intel Xeon), summing to 96 s.", "Together these used 40 vCPU-minutes."]}}